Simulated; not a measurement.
{"formula": "Ba5Pt2O9", "space_group": "P321", "property": "orbital make-up of the electronic states", "method": {"name": "r²SCAN, with Löwdin's projections of the states", "program": "our DFT code", "known_error": "In our tests on 61 crystals, our DFT code and VASP agreed within 0.05 eV on a centre and 1 point on a share nine times in ten, but another choice of orbitals often changes a share by 10 to 60% of itself, and typically moves a centre by 0.1 eV, or by 0.3 for an early metal's d and 0.7 for a metal's p."}, "notes": ["Our DFT code projects the states on free atoms' orbitals, made orthogonal by Löwdin's method, and our own script averages over energy, so counts and shares are approximate.", "A shell's centre is the mean energy of the middle 80% of its filled states, over all its element's atoms, and its marks are the means around their 10% and 90% points. Its count includes its share of the bonds, so a formally empty shell has one too.", "What a shell has below the lowest energy that is counted, as in the 2s bands of N, O and F, is left out, so its count can be short.", "Energies are from the valence-band top, and states are counted down to −12 eV, or −17 for Ba 5p. A shell may have gaps between its marks, so its centre is a mean and needn't be a level. Weight in a distant band can pull a mark far out, and the centre too.", "The shares of the highest filled and the lowest empty state are means over any states that are degenerate with them. Those within 0.3 eV can differ, since a flatter band nearby can outweigh that state.", "The rest of the states lies in shells that aren't named, such as most elements' outer s, or in no orbital, as between the atoms. Most metals' empty p shells aren't projected on, so their neighbours' counts and shares take in part of that weight.", "The empty d shell of Ba is projected on for the shares, and not for the counts.", "The d shell of Ba is wide enough to take in part of the neighbours' states, so its weight in the filled states can be too high.", "These states are calculated without spin–orbit coupling, which would split Ba 5p and Pt 5d.", "The remaining notes are on the crystal's structure and ground state.", "In our tests on compounds of Rh, Ir, Pd, Pt or Au with oxygen or a halogen, the gap in r²SCAN was typically 30 to 50% narrower than HSE06's, which may itself be too wide.", "With spin–orbit coupling a gap in r²SCAN is usually too narrow, so it needn't be nearer the real one than the gap without."], "caution": "The crystal's structure or ground state is in some doubt; see the notes after the results.", "values": {"filled_shells": {"Ba 5p": {"electrons_per_atom": 5.9, "centre_eV": -11.63, "lower_mark_eV": -12.1, "upper_mark_eV": -10.4}, "Pt 5d": {"electrons_per_atom": 7.7, "centre_eV": -3.76, "lower_mark_eV": -6.0, "upper_mark_eV": -0.3}, "O 2p": {"electrons_per_atom": 5.1, "centre_eV": -2.63, "lower_mark_eV": -5.6, "upper_mark_eV": -0.6}}, "shares_within_0.3_eV_of_the_valence_band_top_percent": {"O 2p": 57, "Pt 5d": 35, "Ba 5d": 4, "the rest": 4}, "shares_within_0.3_eV_of_the_conduction_band_bottom_percent": {"Pt 5d": 42, "O 2p": 37, "Ba 5d": 12, "the rest": 10}, "shares_of_the_highest_filled_state_percent": {"O 2p": 62, "Pt 5d": 32, "Ba 5d": 2, "the rest": 4}, "shares_of_the_lowest_empty_state_percent": {"Pt 5d": 42, "O 2p": 31, "Ba 5d": 13, "the rest": 14}}, "structure": {"cell": {"a": 10.188, "c": 8.926}, "sites": [["Ba", "1a", 0, 0, 0], ["Ba", "2d", "1/3", "2/3", 0.2466], ["Ba", "3e", 0.6339, 0, 0], ["Ba", "3f", 0.6697, 0, 0.5], ["Ba", "6g", 0.0313, 0.3347, 0.7361], ["Pt", "2c", 0, 0, 0.3458], ["Pt", "2d", "1/3", "2/3", 0.5912], ["Pt", "2d", "1/3", "2/3", 0.9001], ["O", "3f", 0.1484, 0, 0.5], ["O", "6g", 0.0069, 0.8329, 0.2215], ["O", "6g", 0.1718, 0.6497, 0.7458], ["O", "6g", 0.1754, 0.4897, 0.0251], ["O", "6g", 0.1764, 0.4938, 0.4664]], "relaxed_in": "r²SCAN", "starting_structure": "a calculated one from the Materials Project"}, "ground_state": {"method": "r²SCAN", "program": "our DFT code", "energy_above_hull_meV_per_atom": 0, "magnetic_order": "none"}, "notes_on_the_results": {"notes": ["The highest energy at which Ba 5p holds most of the states is −10.87 eV, and the next band begins 4.15 eV above that.", "The remaining notes are on the crystal's structure and ground state.", "The ground state's band edges weren't searched for again with spin–orbit coupling, so its gap with that may be too wide."]}, "run_times": {"this_property": ["Our DFT code, r²SCAN single point with density of states, 2 runs (48 atoms, 3×3×3 k-mesh, 7×7×7 k-mesh for the density of states): 4.0 min each on 16 vCPUs (AMD EPYC).", "Of these, the runs added for the analysis of the shells (methods run: r²SCAN) used 64 vCPU-minutes.", "Of these, the runs added for the analysis of the band edges (methods run: r²SCAN) used 64 vCPU-minutes.", "A calculation may also rest on runs that weren't added for it."]}}